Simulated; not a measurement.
{"formula": "Ba3Sr4(BO3)3F5", "space_group": "P6_3mc", "property": "elastic stiffness", "method": {"name": "r²SCAN, from the stresses under strains of about 1% with the atoms relaxed, at 0 K", "program": "dft", "known_error": "In our tests of r²SCAN on semiconductors and insulators without moments, the bulk modulus was typically 6% from the measured one (167 crystals), and the shear modulus 4%, mostly too high (57)."}, "notes": ["The constants are the independent ones, in Voigt's notation, with x along a and y in the plane of a and b.", "The first three moduli are a polycrystal's, as Hill's means of Reuss's and Voigt's bounds, and they give the sound speeds and the Debye temperature. The hydrostatic bulk modulus is a single crystal's, in the limit of zero pressure. The minimum conductivity is Cahill's estimate of what vibrations alone would carry in the same solid fully disordered, at high temperature, and isn't the crystal's.", "An elastically stable crystal can still have unstable vibrations.", "The remaining notes are on the crystal's structure and ground state.", "The gap in r²SCAN is typically 20 to 30% too narrow, by our tests."], "caution": "The crystal's structure or ground state is in some doubt; see the notes after the results.", "structure": {"cell": {"a": 10.732, "c": 7.048}, "sites": [["Ba", "6c", 0.1409, 0.8591, 0], ["Sr", "2b", "1/3", "2/3", 0.2306], ["Sr", "6c", 0.4642, 0.5358, 0.6581], ["B", "6c", 0.1889, 0.8111, 0.4383], ["O", "6c", 0.1657, 0.8343, 0.6241], ["O", "12d", 0.0906, 0.402, 0.3444], ["F", "2a", 0, 0, 0.3993], ["F", "2b", "1/3", "2/3", 0.579], ["F", "6c", 0.4223, 0.5777, -0.0169]], "relaxed_in": "r²SCAN", "starting_structure": "a measured one from the Crystallography Open Database"}, "values": {"bulk_modulus_GPa": 75.4, "shear_modulus_GPa": 38.9, "young_modulus_GPa": 99.5, "poisson_ratio": 0.28, "elastically_stable": true, "elastic_constants_GPa": {"C11": 118, "C12": 49.7, "C13": 50.8, "C33": 143, "C44": 43.0}, "density_g_per_cm3": 4.88, "hydrostatic_bulk_modulus_GPa": 75.0, "bulk_modulus_bounds_GPa": [75.0, 75.7], "shear_modulus_bounds_GPa": [38.6, 39.1], "universal_anisotropy_index": 0.08, "bulk_over_shear_modulus": 1.94, "young_moduli_along_x_y_z_GPa": [89.5, 89.5, 113], "linear_compressibilities_along_x_y_z_per_TPa": [4.92, 4.92, 3.49], "longitudinal_sound_speed_km_per_s": 5.1, "transverse_sound_speed_km_per_s": 2.82, "mean_sound_speed_km_per_s": 3.14, "debye_temperature_K": 382, "minimum_lattice_thermal_conductivity_W_per_m_K": 1.0}, "measured": ["Measured: density 4.814 g/cm³ (calculated from X-ray cell, X-ray diffraction)."], "ground_state": {"method": "r²SCAN", "program": "dft", "energy_above_hull_meV_per_atom": 0, "magnetic_order": "none"}, "notes_on_the_results": {"notes": ["The remaining notes are on the crystal's structure and ground state.", "The crystal's relaxation moved far from the starting structure."]}, "run_times": {"this_property": ["r²SCAN relaxation in a fixed cell for the elastic constants, 5 runs (48 atoms, 36 k-points): from 60 s (4 steps) to 2.5 min (7 steps) on 16 vCPUs (AMD EPYC), summing to 8.6 min."]}}